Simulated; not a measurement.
{"formula": "ZrTa2Fe3", "space_group": "P4/mmm", "property": "relaxed structure and formation energy", "method": {"name": "r²SCAN", "program": "dft", "known_error": "On magnetic metals in our tests, it missed measured formation enthalpies by 0.08 eV per atom and volumes by 2% on average. Its competing phases and elements may have used any of our builds. Put on one zero, their energies agreed within 0.13 meV per atom in nine of ten, but about one magnetic run in fifty ended in another state."}, "notes": ["A learned potential took the relaxation's first steps, and DFT finished it. No distortion of lower symmetry was looked for, except any that an order of spins or orbitals brings, so the crystal may be unstable against one.", "The values with spin–orbit coupling rest on a further run, with no atom moved and the spins started along c. All the others leave it out.", "The hull is built from a list of measured and predicted phases of these elements, in the same method. Most of those were relaxed by a learned potential and then loosely by DFT, which in a few left the potential's cell as it was.", "In our tests the cohesive energies of 22 transition metals missed by 0.4 eV per atom on average, and a compound carries its elements' errors in proportion.", "The states at the Fermi level are averaged over about 0.1 eV.", "A label such as Fe1 counts that element's sites, in the structure's order.", "The formation energy is relative to ω-Zr (lower in r²SCAN than its usual form), bcc Ta and ferromagnetic bcc Fe.", "Our list of phases has no other structure of this formula, so none was compared.", "r²SCAN puts the magnetic metals Cr, Fe and Co too low in energy beside many of their compounds, so one that has been made can seem unstable, most of all where that element is among its competing phases. In our tests, the formation energies of CoSb, Co₂P, Zr₂Co, HfCo₂, FeGe, FeSi and Cr₃Si lay about 0.1 to 0.2 eV per atom above measured ones, but those of Pt's alloys with Cr or Fe (CrPt₃, FePt, FePt₃ and Fe₃Pt) lay about as far below.", "r²SCAN can give a metal moments that are too large, or that the real one lacks, and can choose the wrong order."], "values": {"formation_energy_eV_per_atom": -0.05, "energy_above_hull_meV_per_atom": 83, "cohesive_energy_eV_per_atom": 5.98, "band_gap_eV": 0.0, "states_at_fermi_level_per_eV_per_atom": 0.48, "unenhanced_sommerfeld_coefficient_mJ_per_K2_per_mol_of_atoms": 1.13, "density_g_per_cm3": 11.46, "volume_Å3_per_atom": 14.99, "magnetic_order": "ferrimagnetic", "kind_of_order_is_decided_in_this_method": true, "net_moment_μB_per_formula_unit": 1.28, "formation_energy_with_spin_orbit_eV_per_atom": -0.059, "band_gap_with_spin_orbit_eV": 0.0, "states_at_fermi_level_with_spin_orbit_per_eV_per_atom": 0.49, "dimensions_of_bonding": 3, "is_polar": false, "nearest_neighbours_Å": {"Ta–Fe": 2.59, "Zr–Fe": 2.82}, "neighbours": {"Zr": "8 Fe at 2.82 Å, 4 Zr at 3.09 Å and 2 Ta at 3.19 Å", "Ta": "8 Fe (4 at 2.59 and 4 at 2.67 Å), 5 Ta (1 at 3.07 and 4 at 3.09 Å) and 1 Zr at 3.19 Å", "Fe1": "8 Ta at 2.67 Å and 6 Fe (2 at 2.93 and 4 at 3.09 Å)", "Fe2": "4 Ta at 2.59 Å, 4 Zr at 2.82 Å and 5 Fe (1 at 2.93 and 4 at 3.09 Å)"}, "lowest_mixture_of_other_formulas": [{"formula": "ZrFe2", "space_group": "Fd-3m", "share_of_atoms": 0.5, "formation_energy_eV_per_atom": -0.199, "structure_is_from": "the Materials Project"}, {"formula": "Ta7Fe6", "space_group": "R-3m", "share_of_atoms": 0.361, "formation_energy_eV_per_atom": -0.089, "structure_is_from": "the Materials Project"}, {"formula": "Ta", "space_group": "P-42_1m", "share_of_atoms": 0.139, "formation_energy_eV_per_atom": -0.01, "lies_below_the_elements_reference": true, "structure_is_from": "the Materials Project"}], "energy_above_that_mixture_meV_per_atom": 83}, "structure": {"cell": {"a": 3.085, "c": 9.452}, "sites": [["Zr", "1a", 0, 0, 0], ["Ta", "2g", 0, 0, 0.3379], ["Fe", "1d", 0.5, 0.5, 0.5], ["Fe", "2h", 0.5, 0.5, 0.1898]], "relaxed_in": "r²SCAN", "before_relaxation": {"source": "a calculated one from the Alexandria database", "space_group": "P4/mmm", "cell": {"a": 3.081, "c": 9.442}, "sites": [["Zr", "1a", 0, 0, 0], ["Ta", "2g", 0, 0, 0.3367], ["Fe", "1d", 0.5, 0.5, 0.5], ["Fe", "2h", 0.5, 0.5, 0.186]]}}, "run_times": {"relaxation_and_ground_state": ["The learned potential PET-OMat, first guess at the structure, which DFT may not use (6 atoms): 15 s on 4 vCPUs (Intel Xeon).", "r²SCAN single point, 5 runs (6 atoms, spin-polarised): from 23 s (128 k-points) to 36 s (400 k-points, light settings) on 4 vCPUs (Intel Xeon), summing to 2.5 min.", "r²SCAN relaxation, 5 runs (spin-polarised): from 6 s (6 atoms, 968 k-points, 4 steps) to 42 s (12 atoms, 200 k-points, 6 steps) on 16 vCPUs, summing to 75 s.", "r²SCAN single point, 23 runs: from 7 s (6 atoms, 384 k-points, light settings) to 41 s (12 atoms, 200 k-points, spin-polarised, light settings) on 4 vCPUs, summing to 9.4 min.", "r²SCAN single point with band energies (6 atoms, 972 k-points, bands at 234 k-points, spin-polarised): 13 s on 16 vCPUs (Intel Xeon).", "r²SCAN single point with density of states (6 atoms, 200 k-points, 1,600-point k-mesh for the density of states, spin-polarised): 26 s on 4 vCPUs (Intel Xeon).", "r²SCAN+SOC single point with density of states (6 atoms, 200 k-points, 1,600-point k-mesh for the density of states): 19 s on 16 vCPUs (Intel Xeon).", "Together these used 79 vCPU-minutes."]}}